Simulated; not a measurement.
{"formula": "MgAgZn2", "space_group": "Pmmn", "property": "optical response and colour of a metal", "method": {"name": "r²SCAN", "program": "dft", "known_error": "In our tests on 21 metals, its reflectance near 633 nm missed the measured one by 4 percentage points in the median, but by 19 to 28 in copper, TiN and AuAl₂, and in an earlier test by 38 in VN."}, "notes": ["The spectrum is that of independent particles, without local fields or spin–orbit coupling. The free electrons' damping isn't calculated, but taken as 0.1 eV. The transitions between bands are smeared by 0.1 eV, and their lifetimes, which would smooth peaks and dips, are left out.", "A reflectance is a flat surface's at normal incidence, and the colour is that of its mirror reflection in daylight. They and ε are means over polarisations. The film is free-standing and has that mean ε, and the sunlight is AM1.5G. The sphere is far smaller than the wavelength, and a value for a range is a mean over photon energy.", "r²SCAN puts the filled d bands of Ag too high, so any transitions from them begin too low, in a true metal by some tenths of an eV.", "The lowest plasmon is taken as the first energy at which ε₁ rises through zero with an ε₂ under 2, or under 5 if that zero is sharp. The strongest peak of energy loss can lie far higher. Over 8 eV ε₁ often grazes zero, so the plasmon can be many eV wide, and another zero could have counted. Its energy hasn't been tested against measurement."], "structure": {"origin_choice": 2, "cell": {"a": 4.536, "b": 5.694, "c": 4.96}, "sites": [["Mg", "2a", 0.25, 0.25, 0.1509], ["Ag", "2b", 0.25, 0.75, 0.1781], ["Zn", "4e", 0.25, 0.5038, 0.6546]], "relaxed_in": "r²SCAN", "starting_structure": "a calculated one from the Open Quantum Materials Database"}, "values": {"unscreened_plasma_energy_of_free_electrons_eV": 7.53, "least_unscreened_plasma_energy_over_polarisations_eV": 6.69, "polarisation_of_plasmon_and_onset": "along b", "lowest_plasmon_eV": 10.87, "interband_onset_eV": null, "reflectance_percent": {"450 nm": 78, "550 nm": 75, "633 nm": 68, "650 nm": 67}, "permittivity_at_633_nm": {"ε1": -12, "ε2": 34}, "interband_ε2": {"0.5 eV": 70, "0.75 eV": 36, "1 eV": 25, "1.25 eV": 20, "1.5 eV": 21, "2 eV": 34, "3 eV": 9.5, "5 eV": 1.9}, "plasmonic_quality_−ε1/ε2_at_633_nm": 0.36, "colour_CIELAB": {"L*": 89, "a*": -2, "b*": -3, "C*": 4}, "sunlight_absorbed_by_an_opaque_piece_percent": 24, "daylight_through_a_10_nm_film_percent": 12, "width_of_hyperbolic_range_eV": 0.0, "absorption_of_a_small_sphere_in_water_um2_per_um3": {"400 to 700 nm": 8.0, "700 to 1350 nm": 4.0}, "mean_interband_ε2_from_800_to_2500_nm": 31}, "ground_state": {"method": "r²SCAN", "program": "dft", "energy_above_hull_meV_per_atom": 41, "magnetic_order": "none"}, "notes_on_the_results": {"notes": ["The free electrons' plasma energy is 7.53 eV (7.8 along a, 8.0 along b and 6.7 along c). The plasmon is given for light polarised along b, where the crystal conducts best. With the transitions between bands, the lowest plasmon lies at 10.87 eV, where that polarisation's ε₁ rises through zero and ε₂, with the free electrons' part, is 1.2.", "Up to 8 eV, the mean ε₂ of the transitions between bands has a local peak of 34 at 1.9 eV. For light polarised along b, the ε₂ of the transitions between bands is already over 1 at 0.3 eV, the lowest energy that is looked at, so no onset is given. A clear window, in which it stays under 1 just above the plasmon, is looked for only where the plasmon lies under 5 eV.", "At 633 nm, by axis, ε is −17 + 33i along a, −20 + 40i along b and 0.28 + 30i along c. Depending on the polarisation, it reflects 72% along a, 73% along b and 60% along c, a contrast of 13 points.", "Between 0.5 and 5 eV, a small sphere of it in water absorbs with its most prominent peak at 1.56 eV, where its cross-section for each volume is 6.7 μm² per μm³ and ε is −9.9 + 19i for the polarisation that absorbs most. By 5 eV that cross-section has risen further, to 226. The sphere's plasmon needs ε₁ near −3.5 and a small ε₂.", "From 1.92 eV to 1.97 eV, ε₁ is negative for one polarisation and positive for another. But to count as hyperbolic it has to be larger in size than ε₂ in both, and no such range is 0.05 eV wide. Within that stretch it comes nearest at 1.96 eV, where ε is −17 + 33i along a, −20 + 40i along b and 0.29 + 30i along c."]}, "run_times": {"this_property": ["r²SCAN single point with independent-particle optics (8 atoms, 480 k-points, 240-point k-mesh for the optics, 93 bands, k·p interpolation between the k-points): 81 s on 4 vCPUs (AMD EPYC)."]}}